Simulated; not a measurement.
{"material": "GaN with Mg on 16.7% of the cation sites and Si on 16.7% of the cation sites, as a (0001) film at +2% biaxial strain", "series": ["GaN with 8 Mg on cation sites and 8 X on cation sites, in a cell of 48 formula units, as a film at +2% strain: the element X changes", "GaN with n Mg on cation sites and n Si on cation sites, in a cell of 48 formula units, as a film at +2% strain: the number n changes", "GaN with 8 Mg on cation sites and 8 Si on cation sites, in a cell of 48 formula units, as a film: the strain changes", "GaN with 8 X on cation sites and 8 Si on cation sites, in a cell of 48 formula units, as a film at +2% strain: the element X changes"], "method": "Plane-wave PAW DFT in our DFT code, with static nuclei, in a neutral periodic cell of 48 formula units, Ga32Mg8Si8N48. Structures were searched with the learned potential PET-MAD, which also proposed the steps, and relaxed on r²SCAN+rVV10's forces at the k-point (¼, ¼, ¼). Values in r²SCAN, PBEsol and LDA are each relaxed again in that functional, on its own lattice, and HSE06's are single points on the r²SCAN+rVV10 structures. Energies, gaps and charges are taken on four k-points that include Γ, after a search for lower electronic states, which also tries spin in the main method, and in the others if the gap is narrow. A gap is between the last filled and the first empty level there, a defect's included. The smooth cutoff is centred at 570 eV, or 510 eV in HSE06. The film is a bulk cell with no surfaces, whose plane is held at this strain from the same composition's stress-free wurtzite phase (positive is tensile). Its height is free. The cations are in one fixed quasi-random arrangement. VASP 6.6.1 repeated the r²SCAN+rVV10 points at (¼, ¼, ¼) and 600 eV. Coordinations are Hoppe's effective ones, with their weighted bond lengths. The dopants' and vacancies' sites aren't searched again in the reversed state, so it can differ in energy. Uniform reversal is a climbing elastic band on which the columns of atoms along c are held in step. The atoms are otherwise free. A barrier is its top over the starting state. That top wasn't tested for a second unstable direction, so a lower way may lie beside it. The polarisation is half the charge that a reversal moves along c, by Berry phases. Those phases, and the images' and the reversed state's energies, are at (¼, ¼, ¼). The steepest slope is the field along c at which the band's own path would run downhill throughout. Nothing is relaxed in a field, so it only estimates the intrinsic coercive field. Real films switch by nuclei and moving walls, at lower fields. The free path holds no atoms, and its barrier depends on the cell's size. It was searched with PET-MAD, on which its way between the saddles rests. The other methods have only the saddle that is highest in the main one.", "known_errors": ["The checks against measurements give mean differences, for r²SCAN+rVV10 unless another method is named. Our marks were set beforehand. A value's is in brackets, and changes between compositions or stresses have to be within 50% of their size, with 80% going the right way.", "The polarisation, against the remanent one of AlScN, AlBN, AlYN, AlGdN, GaScN and ZnMgO films: 7% off on 15 values (mark 10%); the changes are 37% off; 6 of 6 go the right way. This met our marks.", "The steepest slope of a uniform reversal's energy against its polarisation, in stress-free cells, against alloy films' coercive fields: 4.0 times as large on 9 values (mark 50%). This missed our marks. In clamped AlScN it's 6 times. Films switch by nuclei and moving walls.", "That slope's relative changes, against those of coercive fields: the changes are 39% off; 12 of 14 go the right way. This met our marks.", "Barriers have no measured values. Other dopants weren't checked, nor the effects of vacancies.", "VASP's r²SCAN+rVV10 differs by 1% on 6 barriers (of 228 meV per formula unit on average).", "In undoped crystals, on 24 barriers (of 409 meV per formula unit on average), the differences from the RPA are 3% for r²SCAN+rVV10, 4% for r²SCAN, 8% for PBEsol, 4% for LDA and 2% for HSE06.", "The free path is searched twice, the second time harder, and the lower sound one is kept. ", "Our DFT code warns that the Berry phases' mesh is coarse, but 2×2×4 k-points changed 7 polarisations by 0.2% at most.", "Another quasi-random arrangement of the dopants changed 12 uniform barriers by 4% on average, and 19 meV per formula unit at most."], "starting_state": {"r²SCAN+rVV10": {"a_A": 3.228, "c_A": 5.068, "c_over_a": 1.57, "mean_u": 0.3832, "least_and_most_buckling_of_a_column_A": [0.46, 0.75], "volume_per_cation_site_A3": 22.87, "by_element": {"Ga": {"coordination": 3.9, "bond_A": 1.955, "bader_charge_e": 1.65}, "Mg": {"coordination": 3.9, "bond_A": 2.059, "bader_charge_e": 1.7}, "Si": {"coordination": 3.9, "bond_A": 1.785, "bader_charge_e": 3.12}, "N": {"coordination": 3.6, "bond_A": 1.921, "bader_charge_e": -1.91}}, "mean_stress_in_the_plane_GPa": 7.7}, "gap_eV": {"r²SCAN+rVV10": 2.02, "HSE06": 2.9}}, "uniform_reversal": {"by the layered hexagonal structure": {"motion": "Each buckled layer flattens, and buckles the other way.", "barrier_meV_per_formula_unit": {"r²SCAN+rVV10": 431.5, "r²SCAN": 434.2, "PBEsol": 405.1, "LDA": 417.8, "HSE06": 439.6, "r²SCAN+rVV10 in VASP": 437.0}, "polarisation_uC_per_cm2": {"r²SCAN+rVV10": 126.7, "r²SCAN": 126.4, "PBEsol": 126.2, "LDA": 128.6}, "steepest_slope_as_a_field_there_and_back_MV_per_cm": {"r²SCAN+rVV10": [35.5, 36.0], "r²SCAN": [35.7, 36.2], "PBEsol": [33.3, 33.5], "LDA": [34.6, 34.8]}, "reversed_state's_energy_meV_per_formula_unit": {"r²SCAN+rVV10": 3.4, "r²SCAN": 3.2, "PBEsol": 2.9, "LDA": 3.0}, "r²SCAN+rVV10": {"anions'_mean_travel_against_the_cations_A": 1.185, "effective_charge_of_an_anion_over_that_travel_e": -3.05, "images": {"charge_switched_uC_per_cm2": [0.0, 5.3, 15.6, 34.7, 61.6, 93.8, 128.1, 160.2, 191.3, 217.6, 236.6, 247.6, 253.4], "energy_meV_per_formula_unit": [0.0, 14.5, 60.0, 152.4, 281.2, 391.1, 431.9, 395.9, 294.1, 168.7, 73.2, 20.7, 3.4], "largest_force_left_eV_per_A": 0.03}}, "top": {"r²SCAN+rVV10": {"a_A": 3.228, "c_A": 4.726, "c_over_a": 1.464, "mean_u": 0.5014, "least_and_most_buckling_of_a_column_A": [-0.02, 0.0], "volume_per_cation_site_A3": 21.33, "by_element": {"Ga": {"coordination": 3.4, "bond_A": 1.896, "bader_charge_e": 1.7}, "Mg": {"coordination": 4.0, "bond_A": 2.028, "bader_charge_e": 1.71}, "Si": {"coordination": 3.6, "bond_A": 1.759, "bader_charge_e": 3.13}, "N": {"coordination": 3.3, "bond_A": 1.87, "bader_charge_e": -1.94}}, "mean_stress_in_the_plane_GPa": -9.3}, "gap_eV": {"r²SCAN+rVV10": 2.04, "HSE06": 2.87}}}}, "lowest_free_path_found": {"search": "PET-MAD relaxed 10 paths, towards 1 reversed state. The one that was kept, by its r²SCAN+rVV10 top, began as the route by the layered hexagonal structure, taken by single columns. It has 17 high summits in PET-MAD, of which r²SCAN+rVV10 refined 1.", "barrier_meV_per_formula_unit": {"r²SCAN+rVV10": 94.7, "r²SCAN": 90.4, "PBEsol": 87.8, "LDA": 93.0, "HSE06": 88.8, "r²SCAN+rVV10 in VASP": 95.4}, "r²SCAN+rVV10": {"barrier_eV_per_cell": 4.55, "barrier_over_the_lowest_uniform_one": 0.22, "columns_at_the_top": {"under a fifth of the way": 10, "on their way": 1, "over four fifths of the way": 13}}, "top": {"r²SCAN+rVV10": {"a_A": 3.228, "c_A": 5.142, "c_over_a": 1.593, "mean_u": 0.5175, "least_and_most_buckling_of_a_column_A": [-0.78, 0.73], "volume_per_cation_site_A3": 23.2, "by_element": {"Ga": {"coordination": 3.8, "bond_A": 1.949, "bader_charge_e": 1.66}, "Mg": {"coordination": 3.9, "bond_A": 2.057, "bader_charge_e": 1.7}, "Si": {"coordination": 3.8, "bond_A": 1.782, "bader_charge_e": 3.12}, "N": {"coordination": 3.6, "bond_A": 1.916, "bader_charge_e": -1.91}}, "mean_stress_in_the_plane_GPa": 6.4}, "gap_eV": {"r²SCAN+rVV10": 2.15, "HSE06": 3.01}}}, "changes": {"from": "GaN with Mg on 16.7% of the cation sites and Si on 16.7% of the cation sites, as a (0001) film at 0% biaxial strain", "the barrier to uniform reversal by the layered hexagonal structure, in meV per formula unit": {"r²SCAN+rVV10": -95.2, "r²SCAN": -88.5, "PBEsol": -93.2, "LDA": -99.5, "HSE06": -91.2, "methods_agree_on_the_sign": "yes"}, "the barrier on the lowest free path found, in meV per formula unit": {"r²SCAN+rVV10": -6.5, "r²SCAN": -5.5, "PBEsol": -6.1, "LDA": -6.9, "HSE06": -5.0, "methods_agree_on_the_sign": "yes"}, "the polarisation that reverses by the layered hexagonal structure, in μC/cm²": {"r²SCAN+rVV10": -7.8, "r²SCAN": -7.5, "PBEsol": -7.8, "LDA": -8.1, "methods_agree_on_the_sign": "yes"}}, "r²SCAN+rVV10_structure_at_the_top_by_the_layered_hexagonal_structure": {"cell_A": [[9.684, 0.0, 0.0], [0.0, 11.183, 0.0], [0.0, 0.0, 9.452]], "fractional_positions": {"Ga": "0.0066 0.9953 0.9768; 0.1741 0.2511 0.9849; 0.0029 0.1633 0.2199; 0.0002 0.9926 0.4643; 0.1708 0.2521 0.4581; 0.0012 0.1657 0.7209; 0.1529 0.4108 0.7211; 0.0047 0.6732 0.2201; 0.1741 0.9071 0.2218; 0.0054 0.5025 0.4482; 0.9877 0.6605 0.7223; 0.1645 0.9197 0.7205; 0.3404 0.1653 0.2308; 0.4971 0.4215 0.2207; 0.4961 0.2561 0.5055; 0.3263 0.4992 0.9328; 0.4970 0.7467 0.9558; 0.5008 0.9143 0.2071; 0.5016 0.7491 0.4832; 0.5035 0.9185 0.7328; 0.8362 0.2530 0.9734; 0.6601 0.1765 0.2180; 0.6659 0.0002 0.4632; 0.8352 0.2475 0.4652; 0.6710 0.1649 0.7213; 0.8367 0.4147 0.7144; 0.6661 0.4950 0.9597; 0.8286 0.9176 0.1937; 0.6643 0.5017 0.4786; 0.8306 0.7553 0.4632; 0.6748 0.6696 0.7277; 0.8324 0.9200 0.7491", "Mg": "0.1778 0.4211 0.2217; 0.3316 0.9995 0.9675; 0.3338 0.9943 0.4737; 0.3296 0.1621 0.7107; 0.5012 0.4221 0.7191; 0.3351 0.6710 0.7234; 0.6620 0.0112 0.9772; 0.8334 0.7454 0.9773", "Si": "0.0054 0.5009 0.9973; 0.1639 0.7425 0.9358; 0.1633 0.7447 0.5072; 0.4972 0.2558 0.9346; 0.3392 0.6648 0.2187; 0.3270 0.5039 0.5084; 0.8301 0.4199 0.2216; 0.6630 0.6603 0.2120", "N": "0.0038 0.9907 0.2233; 0.1701 0.2462 0.2207; 0.0023 0.1643 0.4581; 0.1769 0.4270 0.4642; 0.9988 0.0013 0.7193; 0.1585 0.2514 0.7234; 0.0037 0.1651 0.9840; 0.1568 0.4237 0.9793; 0.9856 0.5012 0.2094; 0.1859 0.7374 0.2250; 0.0093 0.6705 0.4673; 0.1607 0.8921 0.4750; 0.9944 0.4991 0.7381; 0.1517 0.7480 0.7204; 0.0206 0.6549 0.9762; 0.1599 0.8898 0.9686; 0.3320 0.9983 0.2181; 0.4975 0.2598 0.2126; 0.3356 0.1718 0.4744; 0.4850 0.4313 0.4825; 0.3333 0.9883 0.7242; 0.5075 0.2494 0.7302; 0.3484 0.1813 0.9684; 0.4941 0.4129 0.9586; 0.3448 0.5189 0.2338; 0.4964 0.7336 0.2249; 0.3175 0.6619 0.4878; 0.5074 0.9092 0.4557; 0.3174 0.4966 0.7083; 0.5128 0.7493 0.7185; 0.3190 0.6680 0.9557; 0.5023 0.9057 0.9852; 0.6677 0.0086 0.2210; 0.8331 0.2643 0.2158; 0.6640 0.1732 0.4722; 0.8359 0.4192 0.4419; 0.6684 0.0010 0.7200; 0.8361 0.2520 0.7235; 0.6557 0.1917 0.9691; 0.8461 0.4267 0.9958; 0.6750 0.5001 0.2212; 0.8230 0.7427 0.2162; 0.6672 0.6642 0.4347; 0.8323 0.9175 0.4701; 0.6789 0.5056 0.7184; 0.8341 0.7529 0.7241; 0.6543 0.6563 0.0060; 0.8377 0.9208 0.9734"}}, "run_times": ["one route's r²SCAN+rVV10 relaxations and elastic bands in our DFT code, with starts and steps from PET-MAD (96 atoms): 910 s on 8 vCPUs (AMD EPYC 9755).", "a search for paths with PET-MAD, and its r²SCAN+rVV10 saddles in our DFT code, 2 runs (96 atoms): 3,234 to 7,327 s each on 16 vCPUs (AMD EPYC 9755).", "r²SCAN+rVV10 single points in our DFT code, with a search for lower electronic states and Bader charges (96 atoms): 478 s on 8 vCPUs (AMD EPYC 9755).", "the phases, bands and saddle relaxed again in r²SCAN, in our DFT code, with steps from PET-MAD (96 atoms): 596 s on 8 vCPUs (AMD EPYC 9755).", "r²SCAN single points in our DFT code, with a search for lower electronic states (96 atoms): 119 s on 8 vCPUs (AMD EPYC 9755).", "the phases, bands and saddle relaxed again in PBEsol, in our DFT code, with steps from PET-MAD (96 atoms): 545 s on 8 vCPUs (AMD EPYC 9755).", "PBEsol single points in our DFT code, with a search for lower electronic states (96 atoms): 86 s on 8 vCPUs (AMD EPYC 9755).", "the phases, bands and saddle relaxed again in LDA, in our DFT code, with steps from PET-MAD (96 atoms): 677 s on 8 vCPUs (AMD EPYC 9755).", "LDA single points in our DFT code, with a search for lower electronic states (96 atoms): 64 s on 8 vCPUs (AMD EPYC 9755).", "HSE06 single points in our DFT code, with a search for lower electronic states (96 atoms): 29 s on one H100.", "r²SCAN+rVV10 single points in our DFT code, with a search for lower electronic states and Berry phases (96 atoms): 284 s on 8 vCPUs (AMD EPYC 9755).", "r²SCAN single points in our DFT code, with a search for lower electronic states and Berry phases (96 atoms): 211 s on 8 vCPUs (AMD EPYC 9755).", "PBEsol single points in our DFT code, with a search for lower electronic states and Berry phases (96 atoms): 140 s on 8 vCPUs (AMD EPYC 9755).", "LDA single points in our DFT code, with a search for lower electronic states and Berry phases (96 atoms): 154 s on 8 vCPUs (AMD EPYC 9755)."]}